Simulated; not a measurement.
{"formula": "Ca2Ag3Sn2", "space_group": "C2/m", "property": "orbital make-up of the electronic states", "method": {"name": "r²SCAN, with Löwdin's projections of the states", "program": "our DFT code", "known_error": "In our tests on 61 crystals, our DFT code and VASP agreed within 0.05 eV on a centre and 1 point on a share nine times in ten, but another choice of orbitals often changes a share by 10 to 60% of itself, and typically moves a centre by 0.1 eV, or by 0.3 for an early metal's d and 0.7 for a metal's p."}, "notes": ["Our DFT code projects the states on free atoms' orbitals, made orthogonal by Löwdin's method, and our own script averages over energy, so counts and shares are approximate.", "A shell's centre is the mean energy of the middle 80% of its filled states, over all its element's atoms, and its marks are the means around their 10% and 90% points. Its count includes its share of the bonds, so a formally empty shell has one too.", "Energies are from the Fermi level, and states are counted down to −12 eV, or −17 for Sn 5s and Sn 5p. A shell may have gaps between its marks, so its centre is a mean and needn't be a level. Weight in a distant band can pull a mark far out, and the centre too.", "Densities of states are of both spins, and are converged to about 5%, except beside narrow peaks and in dips. Those at the Fermi level are averaged over about 0.1 eV, so beside a steep edge they take in its tail.", "The rest of the states lies in shells that aren't named, such as most elements' outer s, or in no orbital, as between the atoms. Most metals' empty p shells aren't projected on, so their neighbours' counts and shares take in part of that weight.", "The empty d shell of Ca is projected on for the shares, and not for the counts.", "The d shell of Ca is wide enough to take in part of the neighbours' states, so its weight at the Fermi level can be too high.", "These states are calculated without spin–orbit coupling, which would split Sn 5p."], "values": {"filled_shells": {"Ag 4d": {"electrons_per_atom": 9.8, "centre_eV": -5.07, "lower_mark_eV": -5.9, "upper_mark_eV": -4.1}, "Sn 5s": {"electrons_per_atom": 1.7, "centre_eV": -7.39, "lower_mark_eV": -9.0, "upper_mark_eV": -2.6}, "Sn 5p": {"electrons_per_atom": 3.6, "centre_eV": -2.36, "lower_mark_eV": -5.5, "upper_mark_eV": -0.6}}, "states_at_the_fermi_level_per_eV_per_atom": 0.25, "mean_states_per_eV_per_atom_in_ranges_from_the_fermi_level": {"−1.5 to 0 eV": 0.43, "−0.3 to 0 eV": 0.27, "0 to 0.3 eV": 0.3, "0 to 1.5 eV": 0.38}, "shares_at_the_fermi_level_percent": {"Sn 5p": 43, "Ca 3d": 29, "Ag 4d": 6, "Sn 5s": 3, "the rest": 19}, "states_at_the_fermi_level_per_eV_per_atom_of_its_element": {"Ca 3d": 0.25, "Ag 4d": 0.037, "Sn 5s": 0.028, "Sn 5p": 0.37}}, "structure": {"cell": {"a": 11.168, "b": 4.622, "c": 7.122, "beta": 113.96}, "sites": [["Ca", "4i", 0.3549, 0, 0.2486], ["Ag", "2a", 0, 0, 0], ["Ag", "4i", 0.0992, 0, 0.4294], ["Sn", "4i", 0.3576, 0, 0.7776]], "relaxed_in": "r²SCAN", "starting_structure": "a calculated one from the Alexandria database"}, "ground_state": {"method": "r²SCAN", "program": "our DFT code", "energy_above_hull_meV_per_atom": 84, "magnetic_order": "none"}, "notes_on_the_results": {"notes": ["Within 1.5 eV of the Fermi level the density of states, per eV and atom and averaged over about 0.1 eV, is highest (0.64) at −1.25 eV. It stays above half of that from −2.28 to −0.38 eV, which reaches beyond those 1.5 eV. Within 1.5 eV of the Fermi level it is lowest (0.24) at +0.05 eV."]}, "run_times": {"this_property": ["Our DFT code, r²SCAN single point with density of states, 2 runs (7 atoms, 486 k-points, 2,560-point k-mesh for the density of states): 27 to 32 s each on 16 vCPUs (AMD EPYC).", "Of these, the runs added for the analysis of the shells (methods run: r²SCAN) used 7.2 vCPU-minutes.", "Of these, the runs added for the analysis of the Fermi level (methods run: r²SCAN) used 8.5 vCPU-minutes.", "A calculation may also rest on runs that weren't added for it."]}}